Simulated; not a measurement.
{"formula": "Sr2ScPt4Al3", "space_group": "P-4m2", "property": "relaxed structure and formation energy", "method": {"name": "r²SCAN", "program": "our DFT code", "known_error": "On alloys and other crystals with few anions or none in our tests, it missed measured formation enthalpies by 0.05 eV per atom and volumes by 1.5% on average. Its competing phases and elements may have used any of our builds. Put on one zero, their energies agreed within 0.13 meV per atom in nine of ten, but about one magnetic run in fifty ended in another state."}, "notes": ["A learned potential took the relaxation's first steps, and DFT finished it. No distortion of lower symmetry was looked for, except any that an order of spins or orbitals brings, so the crystal may be unstable against one.", "The values with spin–orbit coupling rest on a further run, with no atom moved. All the others leave it out. In our tests on six compounds, our DFT code and VASP differed by 0.01 eV per atom on average in the coupling's effect on the formation energy.", "The hull is built from a list of measured and predicted phases of these elements, in the same method. Most of those were relaxed by a learned potential and then loosely by DFT, which in a few left the potential's cell as it was.", "In our tests the cohesive energies of 22 transition metals missed by 0.4 eV per atom on average, and a compound carries its elements' errors in proportion.", "The states at the Fermi level are averaged over about 0.1 eV.", "A label such as Pt1 counts that element's sites, in the structure's order.", "Our list of phases has no other structure of this formula, so none was compared."], "structure": {"cell": {"a": 4.388, "c": 10.659}, "sites": [["Sr", "2g", 0, 0.5, 0.2641], ["Sc", "1a", 0, 0, 0], ["Pt", "1c", 0.5, 0.5, 0.5], ["Pt", "1d", 0, 0, 0.5], ["Pt", "2g", 0, 0.5, 0.8578], ["Al", "1b", 0.5, 0.5, 0], ["Al", "2g", 0, 0.5, 0.6161]], "relaxed_in": "r²SCAN", "before_relaxation": {"source": "a calculated one from the Alexandria database", "space_group": "P-4m2", "cell": {"a": 4.418, "c": 10.679}, "sites": [["Sr", "2g", 0, 0.5, 0.2639], ["Sc", "1a", 0, 0, 0], ["Pt", "1c", 0.5, 0.5, 0.5], ["Pt", "1d", 0, 0, 0.5], ["Pt", "2g", 0, 0.5, 0.8581], ["Al", "1b", 0.5, 0.5, 0], ["Al", "2g", 0, 0.5, 0.6168]]}}, "values": {"formation_energy_eV_per_atom": -1.062, "energy_above_hull_meV_per_atom": 33, "cohesive_energy_eV_per_atom": 5.17, "band_gap_eV": 0.0, "states_at_fermi_level_per_eV_per_atom": 0.49, "unenhanced_sommerfeld_coefficient_mJ_per_K2_per_mol_of_atoms": 1.16, "density_g_per_cm3": 8.75, "volume_Å3_per_atom": 20.52, "magnetic_order": "none", "formation_energy_with_spin_orbit_eV_per_atom": -1.04, "band_gap_with_spin_orbit_eV": 0.0, "states_at_fermi_level_with_spin_orbit_per_eV_per_atom": 0.52, "dimensions_of_bonding": 3, "is_polar": false, "nearest_neighbours_Å": {"Pt–Al": 2.52, "Sc–Pt": 2.67, "Sr–Pt": 3.34}, "neighbours": {"Sr": "8 Pt (4 at 3.34 and 4 at 3.36 Å), 6 Al (4 at 3.36 and 2 at 3.57 Å) and 2 Sc at 3.57 Å", "Sc": "4 Pt at 2.67 Å, 4 Al at 3.10 Å and 4 Sr at 3.57 Å [distorted cuboctahedron]", "Pt1 and Pt2": "4 Al at 2.52 Å, 4 Pt at 3.10 Å and 4 Sr at 3.34 Å [distorted cuboctahedron]", "Pt3": "3 Al (1 at 2.58 and 2 at 2.67 Å), 2 Sc at 2.67 Å and 4 Sr at 3.36 Å", "Al1": "4 Pt at 2.67 Å, 4 Sc at 3.10 Å and 4 Sr at 3.57 Å [distorted cuboctahedron]", "Al2": "5 Pt (4 at 2.52 and 1 at 2.58 Å) and 4 Sr at 3.36 Å"}, "shortest_distances_of_other_pairs_Å": {"Al–Al": 3.97}, "lowest_mixture_of_other_formulas": [{"formula": "Sr2Pt2Al", "space_group": "C2/c", "share_of_atoms": 0.375, "formation_energy_eV_per_atom": -0.971, "structure_is_by_analogy": true}, {"formula": "SrPt2Al2", "space_group": "I4/mmm", "share_of_atoms": 0.25, "formation_energy_eV_per_atom": -1.071, "structure_is_from": "OQMD"}, {"formula": "ScPtAl", "space_group": "Pnma", "share_of_atoms": 0.225, "formation_energy_eV_per_atom": -1.232, "structure_is_by_analogy": true}, {"formula": "ScPt3Al2", "space_group": "P6_3/mmc", "share_of_atoms": 0.15, "formation_energy_eV_per_atom": -1.243, "structure_is_by_analogy": true}], "energy_above_that_mixture_meV_per_atom": 33}, "notes_on_the_results": {"notes": ["The formation energy is relative to fcc Sr (ferromagnetic in r²SCAN, unlike the real metal; the moments lower that metal by about 8 meV per Sr atom), hcp Sc (ferromagnetic in r²SCAN, unlike the real metal; the moments lower that metal by about 40 meV per Sc atom), fcc Pt and fcc Al.", "No lower state came from starting with parallel spins."]}, "run_times": {"relaxation_and_ground_state": ["The learned potential PET-MAD, first guess at the structure, which DFT may not use (10 atoms): 17 s on 4 vCPUs (AMD EPYC).", "Our DFT code, r²SCAN single point, 5 runs (10 atoms): from 12 s (192 k-points, light settings) to 32 s (432 k-points) on 4 vCPUs (AMD EPYC), summing to 1.9 min.", "Our DFT code, r²SCAN relaxation (10 atoms, 196 k-points, 5 steps): 10 s on 16 vCPUs (AMD EPYC).", "Our DFT code, r²SCAN single point with band energies (10 atoms, 256 k-points, bands at 121 k-points): 15 s on 16 vCPUs (AMD EPYC).", "Our DFT code, r²SCAN single point with density of states (10 atoms, 147 k-points, 1,176-point k-mesh for the density of states): 10 s on 16 vCPUs (AMD EPYC).", "Our DFT code, r²SCAN+SOC single point with density of states (10 atoms, 147 k-points, 1,176-point k-mesh for the density of states): 34 s on 16 vCPUs (AMD EPYC).", "Together these used 27 vCPU-minutes."]}}